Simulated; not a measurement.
{"title": "CBr₄(g) → CBr₃* + Br*, at the two atoms of one dimer (bare Ga and bare As) on GaAs(001)-c(4×4)α", "sort": "dissociative adsorption", "process": "epitaxy on GaAs from the vapour, or its doping, pretreatment or contamination", "equation": "CBr₄(g) → CBr₃* + Br*", "surface": "GaAs(001)-c(4×4)α: blocks of three Ga–As dimers on a whole layer of As. It is clean. The site is the two atoms of one dimer (Ga and As), which are bare. That dimer is the middle one of its block. In the equation, * marks a group on the surface.", "molecules": ["carbon tetrabromide"], "series": [{"series": "dissociative adsorption, as the face changes (reaction: CBr₄(g) → CBr₃* + Br*; crystal: GaAs; cover of the other sites: none)", "what_changes": "the face", "here": "(001)-c(4×4)α, at the two atoms of one dimer (bare Ga and bare As)"}, {"series": "dissociative adsorption, as the reaction changes (crystal: GaAs; face: (001)-c(4×4)α; cover of the other sites: none; at the two atoms of one dimer (bare Ga and bare As))", "what_changes": "the reaction", "here": "CBr₄(g) → CBr₃* + Br*"}], "method": {"slab": "The slab has 8 atomic layers, and was built at the bulk's r²SCAN+rVV10 lattice constants. Its lowest two layers are held, as is the underside's ending of H on three dangling bonds in four. The top's reconstruction and cover were chosen, and weren't tested against others. For this record DFT relaxed all but the 28 held atoms of the slab's 74 (Ga₂₇As₃₅H₁₂), in a periodic cell of 11.30 by 11.30 Å at 90° (1.28 nm²) that is 27.5 Å high.", "dft": "Plane-wave PAW DFT in our DFT code, with a cutoff of 510 eV (around which the plane waves fade out), a 2×2 mesh of k-points shifted from Γ by 0.5 and 0.5 of a step, Gaussian smearing of 0.02 eV and a dipole correction. Each gas is one molecule in a box, at the same cutoff. Structures were converged on r²SCAN+rVV10's own forces, to 0.03 eV/Å unless a doubt says otherwise, by our optimiser, in which a learned potential only chooses the next point. Each energy is then a single point with a search for lower electronic states, magnetic ones included. The values in HSE06-D3(BJ), rev-vdW-DF2 and RPBE are such single points on r²SCAN+rVV10's structures, and not those methods' own minima or saddles. RPBE has no dispersion term, so can put a state that dispersion binds, as it does a large adsorbed molecule, far too high.", "search": "Paths were searched with the potential PET-MAD (PET-MAD-S 1.6, learned from r²SCAN without spin), with D3(BJ) added. From 2 choices of reacting atoms it relaxed 94 poses with the bonds half made, tried to climb from 0 of them to saddles, and drove the bonds from 10 other starts, and found 5 paths, repeats included. The choices were of these sorts: CBr₃ goes to the Ga atom and Br to the As atom; CBr₃ goes to the As atom and Br to the Ga atom. 2 of the lowest paths were then tried in DFT. The record gives one that runs downhill from the gas if there is one, and otherwise the lowest, preferring those without side reactions. Each saddle has a negative curvature in DFT, and was followed down on both sides. A lower path, or another reaction altogether, may exist. Any barrier between the gas and the path's start wasn't searched for in DFT.", "zero_point_terms": "They are harmonic, from the vibrations of 11 atoms at and around the reacting bonds, with all the others held. Each is for r²SCAN+rVV10's own states, and needn't suit a method whose value is between others.", "warnings": "The optimiser's points go through the program's interface for dynamics, which can warn of a trajectory's energy whenever the search jumps to an unrelated structure. A real change of electronic state at a given structure shows against its single point, and is then listed as a doubt."}, "known_errors": ["This sort of step missed our check against measurements. Against 3 measured activation energies of hydrides' and HCl's sticking on Si(001) and Ge(001), with zero-point terms added and the lowest of our mechanisms for each, r²SCAN+rVV10 was off by 0.33 eV on average (98% of their mean size), and too low in each. On the same structures the error was 0.26 eV (77%) in HSE06-D3(BJ), 0.21 eV (62%) in rev-vdW-DF2, 0.19 eV (57%) in RPBE. An apparent activation energy of sticking is only a rough measure of the saddle's energy from the gas.", "In 94 random steps of this kind, a second search with two to four times the tries found a path more than 0.1 eV lower, or one with no barrier, in 6, where barriers averaged 1.0 eV. Six slower ones hadn't ended, and neither search can find a mechanism that wasn't among its routes.", "On our structures, mostly of non-metals, VASP's single points repeated 133 of r²SCAN+rVV10's barriers to 0.008 eV on average (1% of their mean size), and 159 reaction energies to 0.012 eV (1%). A finer k-mesh moved such values by under 0.01 eV on average (under 1%), and by 0.17 eV at most.", "Energies are electronic ones, extrapolated to no smearing, with no zero-point, thermal or entropy terms and no spin–orbit coupling. They hold for this slab and coverage, and the slab's size wasn't varied for this case."], "doubts": ["Some of these results are doubtful; see the notes after them."], "reacting_bonds": {"site_and_mechanism": "CBr₃ goes to the As atom and Br to the Ga atom", "bonds_to_form": ["C75–As6", "Br76–Ga4"], "bonds_to_break": ["C75–Br76"]}, "outcome": "One saddle was found on the path.", "values": [{"quantity": "barrier", "definition": "The energy of the saddle less that of the adsorbed complex. The path itself starts 0.17 eV above the latter, and no barrier between those two was calculated.", "eV": {"r²SCAN+rVV10": 0.3, "HSE06-D3(BJ)": 0.56, "rev-vdW-DF2": 0.27, "RPBE": 0.04}, "agreement": "The slab's 3 methods with dispersion span 0.29 eV, or 97% of r²SCAN+rVV10's value.", "zero_point_term_to_add_eV": {"r²SCAN+rVV10": -0.02}}, {"quantity": "saddle's energy from the gas", "definition": "The energy of the saddle less that of the reactants apart. It's negative where the saddle lies below the gas's level.", "eV": {"r²SCAN+rVV10": -0.53, "HSE06-D3(BJ)": -0.43, "rev-vdW-DF2": -0.44, "RPBE": 0.23}, "agreement": "The slab's 3 methods with dispersion agree on the sign, and span 0.10 eV, or 19% of r²SCAN+rVV10's value. RPBE, without dispersion, has the opposite sign to r²SCAN+rVV10.", "zero_point_term_to_add_eV": {"r²SCAN+rVV10": -0.01}}, {"quantity": "reverse barrier", "definition": "The energy of the saddle less that of the path's end.", "eV": {"r²SCAN+rVV10": 1.57, "HSE06-D3(BJ)": 1.98, "rev-vdW-DF2": 1.39, "RPBE": 1.04}, "agreement": "The slab's 3 methods with dispersion span 0.59 eV, or 38% of r²SCAN+rVV10's value.", "zero_point_term_to_add_eV": {"r²SCAN+rVV10": -0.03}}, {"quantity": "largest rise", "definition": "Each method's own largest rise from one state to a later one, between the reactants and the products, among the states that it calculated. In r²SCAN+rVV10 it's from the adsorbed complex to the saddle.", "eV": {"r²SCAN+rVV10": 0.3, "HSE06-D3(BJ)": 0.56, "rev-vdW-DF2": 0.27, "RPBE": 0.23}, "agreement": "The slab's 3 methods with dispersion span 0.29 eV, or 97% of r²SCAN+rVV10's value.", "zero_point_term_to_add_eV": {"r²SCAN+rVV10": -0.02}}, {"quantity": "adsorption energy", "definition": "The energy of the adsorbed complex less that of the reactants apart. It's negative where the gas binds, before it reacts. Only places near the reacting sites were searched.", "eV": {"r²SCAN+rVV10": -0.83, "HSE06-D3(BJ)": -0.99, "rev-vdW-DF2": -0.71, "RPBE": 0.19}, "agreement": "The slab's 3 methods with dispersion agree on the sign, and span 0.28 eV, or 34% of r²SCAN+rVV10's value. RPBE, without dispersion, has the opposite sign to r²SCAN+rVV10.", "zero_point_term_to_add_eV": {"r²SCAN+rVV10": 0.0}}, {"quantity": "reaction energy", "definition": "The energy of the path's end less that of the reactants apart. It's negative where the step releases energy. The product is the minimum in which this path ends, and may not be the lowest.", "eV": {"r²SCAN+rVV10": -2.1, "HSE06-D3(BJ)": -2.41, "rev-vdW-DF2": -1.83, "RPBE": -0.81}, "agreement": "The slab's 3 methods with dispersion agree on the sign, and span 0.58 eV, or 28% of r²SCAN+rVV10's value. RPBE, without dispersion, has the same sign as r²SCAN+rVV10.", "zero_point_term_to_add_eV": {"r²SCAN+rVV10": 0.01}}], "rate_constants": {"about": "log₁₀ of rates in s⁻¹ over one saddle at one site, by harmonic transition-state theory. Each takes its method's energies, and r²SCAN+rVV10's quantum vibrations of the atoms that the zero-point terms cover, with those under 50 cm⁻¹ raised to that. The spread is that of the methods with dispersion. It isn't the whole error, since tunnelling, other paths, anharmonic motion and the other atoms' entropy are left out. None is given where a barrier is too low for the theory, or from a molecule that the method binds by under 3kT. They haven't been checked against measurements, and aren't rates of growth or etching.", "tables": [{"of": "From the gas over the saddle. It's for a free site and an ideal gas at 1 Torr, and holds while adsorbed molecules mostly desorb again. None is given where they would mostly fill the site.", "rates": [{"celsius": 400, "log10_per_second": {"r²SCAN+rVV10": null, "HSE06-D3(BJ)": 4.0, "rev-vdW-DF2": 4.1, "RPBE": -1.0}}, {"celsius": 550, "log10_per_second": {"r²SCAN+rVV10": 4.2, "HSE06-D3(BJ)": 3.6, "rev-vdW-DF2": 3.7, "RPBE": -0.5}, "spread_in_decades": 0.6}, {"celsius": 700, "log10_per_second": {"r²SCAN+rVV10": 3.9, "HSE06-D3(BJ)": 3.3, "rev-vdW-DF2": 3.4, "RPBE": -0.1}, "spread_in_decades": 0.6}]}, {"of": "From the adsorbed complex over the saddle. The molecule can desorb instead, so this doesn't rank gases by how readily they react.", "rates": [{"celsius": 400, "log10_per_second": {"r²SCAN+rVV10": 10.5, "HSE06-D3(BJ)": 8.6, "rev-vdW-DF2": 10.7, "RPBE": null}, "spread_in_decades": 2.1}, {"celsius": 550, "log10_per_second": {"r²SCAN+rVV10": 10.9, "HSE06-D3(BJ)": 9.3, "rev-vdW-DF2": 11.1, "RPBE": null}, "spread_in_decades": 1.8}, {"celsius": 700, "log10_per_second": {"r²SCAN+rVV10": 11.2, "HSE06-D3(BJ)": 9.9, "rev-vdW-DF2": 11.3, "RPBE": null}, "spread_in_decades": 1.4}]}, {"of": "Backwards from the path's end over the saddle.", "rates": [{"celsius": 400, "log10_per_second": {"r²SCAN+rVV10": 1.0, "HSE06-D3(BJ)": -2.0, "rev-vdW-DF2": 2.4, "RPBE": 5.0}, "spread_in_decades": 4.4}, {"celsius": 550, "log10_per_second": {"r²SCAN+rVV10": 3.1, "HSE06-D3(BJ)": 0.6, "rev-vdW-DF2": 4.3, "RPBE": 6.4}, "spread_in_decades": 3.7}, {"celsius": 700, "log10_per_second": {"r²SCAN+rVV10": 4.6, "HSE06-D3(BJ)": 2.5, "rev-vdW-DF2": 5.6, "RPBE": 7.4}, "spread_in_decades": 3.1}]}]}, "notes": ["Where two minima follow each other on the path, the saddle between them wasn't located. They can differ in conformation or in bonding."], "states": {"about": "All of these are r²SCAN+rVV10's, unless a key names another method. An atom's number is its place in the cell, and a bonded neighbour is any atom within about 1.3 times the sum of the covalent radii, which at a saddle can be a mere contact. Energies count from the surface before the step, with any arriving gas far away. An imaginary wavenumber is from DFT's curvature along a direction that the optimiser's model gave, so its size is a lower limit. Bader's charges are left out where their basins were doubtful, and on a slab with covalent bonds between like atoms, where their signs can mislead. Löwdin's are on another scale, and are too positive by the electrons that their orbitals miss, as their mean shows. Atoms' moments are Hirshfeld's. A slab's gap and edges are those of the whole thin slab at its k-points, surface states and underside included, so they aren't the material's own. Those points omit Γ, so they can overstate even the slab's gap, and serve only to compare states. Where a molecule has no bound empty level, its LUMO is a state of its box. The dipole is the whole cell's, and is positive where its positive end is on top.", "in_order": [{"state": "the surface before the step", "is": "a minimum", "bonded_neighbours_Å": {"Ga4": "As10 2.40, As11 2.40, As6 2.47", "As6": "Ga4 2.47, As12 2.50, As14 2.51"}, "loewdin_charges_e": {"Ga4": 0.25, "As6": 0.02, "mean of all atoms": 0.03}, "gap_eV": {"r²SCAN+rVV10": 1.15, "HSE06-D3(BJ)": 1.59}, "band_edges_from_the_vacuum_eV": {"r²SCAN+rVV10": {"highest_filled": -4.95, "lowest_empty": -3.79}, "HSE06-D3(BJ)": {"highest_filled": -5.14, "lowest_empty": -3.54}}, "dipole_e_Å": -0.17}, {"state": "the arriving gas", "is": "a molecule of CBr₄", "lengths_Å": {"C75–Br76": 1.94}, "bonded_neighbours_Å": {"C75": "Br76 1.94, Br77 1.94, Br79 1.94, Br78 1.94", "Br76": "C75 1.94"}, "loewdin_charges_e": {"C75": -0.11, "Br76": 0.07, "mean of all atoms": 0.04}, "homo_lumo_gap_eV": {"r²SCAN+rVV10": 3.76, "HSE06-D3(BJ)": 4.81}}, {"state": "the adsorbed complex", "is": "a minimum off the path, the lowest that was found with the gas whole, which may lie at another site", "energy_eV": -0.83, "lengths_Å": {"C75–Br76": 2.02, "Br76–Ga4": 2.77, "Br77–Ga5": 3.23}, "bonded_neighbours_Å": {"Ga4": "As11 2.41, As10 2.42, As6 2.50, Br76 2.77", "Ga5": "As13 2.38, As11 2.41, As1 2.50", "C75": "Br79 1.93, Br78 1.94, Br77 1.96, Br76 2.02", "Br76": "C75 2.02, Ga4 2.77", "Br77": "C75 1.96"}, "loewdin_charges_e": {"Ga4": 0.15, "Ga5": 0.18, "C75": -0.15, "Br76": 0.18, "Br77": 0.15, "mean of all atoms": 0.03}, "gap_eV": {"r²SCAN+rVV10": 0.66, "HSE06-D3(BJ)": 1.24}, "dipole_e_Å": 0.08}, {"state": "the path's start", "is": "a minimum", "energy_eV": -0.66, "lengths_Å": {"C75–As6": 4.25, "Br76–Ga4": 2.72, "C75–Br76": 2.02}}, {"state": "the saddle", "is": "a saddle", "energy_eV": -0.53, "lengths_Å": {"C75–As6": 4.17, "Br76–Ga4": 2.48, "C75–Br76": 2.38}, "angles_deg": {"Br76–C75–As6": 70, "C75–Br76–Ga4": 106}, "imaginary_wavenumber_per_cm": 134, "bonded_neighbours_Å": {"Ga4": "As10 2.44, As11 2.45, As6 2.51, Br76 2.48", "As6": "As14 2.49, As12 2.50, Ga4 2.51", "C75": "Br78 1.90, Br79 1.90, Br77 1.93, Br76 2.38", "Br76": "C75 2.38, Ga4 2.48"}, "loewdin_charges_e": {"Ga4": 0.16, "As6": 0.01, "C75": -0.18, "Br76": 0.0, "mean of all atoms": 0.03}, "moments_muB": {"cell": 0.0, "C75": -0.16}, "gap_eV": {"r²SCAN+rVV10": 0.04, "HSE06-D3(BJ)": 0.2}, "dipole_e_Å": -0.05}, {"state": "intermediate 1", "is": "a minimum", "energy_eV": -0.77, "lengths_Å": {"C75–As6": 4.17, "Br76–Ga4": 2.33, "C75–Br76": 3.4}}, {"state": "the path's end", "is": "a minimum", "energy_eV": -2.1, "lengths_Å": {"C75–As6": 2.01, "Br76–Ga4": 2.3, "C75–Br76": 4.25}, "bonded_neighbours_Å": {"Ga4": "Br76 2.30, As10 2.42, As11 2.43, As6 2.63", "As6": "C75 2.01, As14 2.49, As12 2.49, Ga4 2.63", "C75": "Br77 1.94, Br78 1.94, Br79 1.94, As6 2.01", "Br76": "Ga4 2.30"}, "loewdin_charges_e": {"Ga4": 0.22, "As6": 0.38, "C75": -0.24, "Br76": -0.2, "mean of all atoms": 0.03}, "gap_eV": {"r²SCAN+rVV10": 0.98, "HSE06-D3(BJ)": 1.42}, "dipole_e_Å": -0.32}]}, "structures": {"about": "Positions in Å of the reacting groups and the atoms that hold them, with the vacuum along +z. The slab is periodic in its plane, so two bonded atoms may be printed a cell apart. The minima and saddles are r²SCAN+rVV10's.", "the path's start": "Ga4 6.49 6.48 16.32; As6 8.19 8.23 16.78; As10 7.13 4.33 15.43; As11 4.32 7.13 15.44; As12 9.84 7.11 15.26; As14 7.09 9.86 15.24; C75 7.03 5.86 20.11; Br76 5.50 5.93 18.79; Br77 8.69 5.50 19.13; Br78 7.14 7.58 20.97; Br79 6.65 4.46 21.37", "the saddle": "Ga4 6.42 6.44 16.50; As6 8.17 8.21 16.79; As10 7.11 4.35 15.44; As11 4.34 7.13 15.41; As12 9.82 7.10 15.27; As14 7.08 9.84 15.25; C75 7.34 6.06 20.26; Br76 5.51 5.93 18.75; Br77 8.90 5.65 19.20; Br78 7.33 7.85 20.88; Br79 6.95 4.77 21.59", "the path's end": "Ga4 6.12 6.11 16.69; As6 7.96 7.98 16.57; As10 7.14 4.31 15.42; As11 4.31 7.14 15.44; As12 9.91 7.06 15.32; As14 7.05 9.91 15.30; C75 8.58 8.70 18.34; Br76 5.73 5.60 18.90; Br77 9.51 7.29 19.29; Br78 9.74 10.22 18.01; Br79 7.01 9.24 19.35"}, "notes_on_the_results": {"doubts": ["In intermediate 1 the total moment doesn't fit the number of electrons, since levels are partly filled. That is no true spin state of one reacting site."]}, "run_times": ["relaxations with the learned potential PET-MAD and D3(BJ) (74 atoms): 33 s on 8 vCPUs (Intel Xeon).", "search for the step's paths with the learned potential PET-MAD and D3(BJ) (79 atoms): 1,751 s on 16 vCPUs (Intel Xeon).", "r²SCAN+rVV10 relaxation in our DFT code, with the learned potential PET-MAD choosing the steps, 2 runs (74 to 79 atoms): 62 to 208 s each on 16 vCPUs (AMD EPYC, Intel Xeon).", "r²SCAN+rVV10 single point in our DFT code, with a search for lower electronic states, 12 runs (74 to 79 atoms): 205 to 678 s each on 16 vCPUs (AMD EPYC, Intel Xeon).", "r²SCAN+rVV10 relaxation of a molecule in our DFT code, with the learned potential PET-MAD choosing the steps (5 atoms): 15 s on 8 vCPUs (AMD EPYC).", "r²SCAN+rVV10 single point of a molecule in our DFT code, with a search for lower electronic states (5 atoms): 13 s on 8 vCPUs (AMD EPYC).", "r²SCAN+rVV10 search for saddles and their ends in our DFT code, with the learned potential PET-MAD choosing the steps, 2 runs (79 atoms): 8,816 to 11,667 s each on 16 vCPUs (AMD EPYC, Intel Xeon).", "rev-vdW-DF2 single point of a molecule in our DFT code, with a search for lower electronic states (5 atoms): 54 s on 8 vCPUs (Intel Xeon).", "RPBE single point of a molecule in our DFT code, with a search for lower electronic states (5 atoms): 26 s on 8 vCPUs (Intel Xeon).", "HSE06-D3(BJ) single point of a molecule in our DFT code, with a search for lower electronic states (5 atoms): 25 s on 8 vCPUs (AMD EPYC 9755).", "rev-vdW-DF2 single point in our DFT code, with a search for lower electronic states (74 atoms): 117 s on 16 vCPUs (AMD EPYC).", "RPBE single point in our DFT code, with a search for lower electronic states (74 atoms): 122 s on 16 vCPUs (AMD EPYC).", "HSE06-D3(BJ) single point in our DFT code, with a search for lower electronic states (74 atoms): 1,035 s on 16 vCPUs (Intel Xeon).", "rev-vdW-DF2 single points on 3 structures in our DFT code, with a search for lower electronic states (79 atoms): 990 s on 16 vCPUs (Intel Xeon).", "RPBE single points on 3 structures in our DFT code, with a search for lower electronic states (79 atoms): 862 s on 16 vCPUs (Intel Xeon).", "HSE06-D3(BJ) single points on 3 structures in our DFT code, with a search for lower electronic states (79 atoms): 70 s on one H100.", "r²SCAN+rVV10 force constants by finite differences in our DFT code, 4 runs (74 to 79 atoms): 551 to 5,829 s each on 16 vCPUs (AMD EPYC, Intel Xeon).", "r²SCAN+rVV10 force constants by finite differences in our DFT code (5 atoms): 112 s on 8 vCPUs (AMD EPYC 9755)."]}